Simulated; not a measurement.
{"formula": "V2PdPt9", "space_group": "P4/mmm", "property": "electric field gradients and quadrupole couplings", "method": {"name": "r²SCAN", "program": "dft", "known_error": "In our tests on 74 crystals, none a known magnet or with a U, 83 quadrupole couplings lay typically 10% from the measured ones, but small ones can be far off, and in four salts with nearly degenerate d orbitals Fe's Mössbauer splittings were mostly 1.6 to 3 times too large."}, "notes": ["Spin–orbit coupling is left out, which can move the gradients at and beside Pt. In our tests it moved some heavy elements' by next to nothing, and Bi's in Bi₂Se₃ by over half.", "The gradients are those of the magnetic state, whose order, uneven filling of the orbitals or slight distortion can give a site a gradient or an asymmetry that the structure's symmetry forbids.", "The remaining notes are on the crystal's structure and ground state.", "r²SCAN can give a metal moments that are too large, or that the real one lacks, and can choose the wrong order."], "caution": "Some of these results are doubtful; see the notes after them.", "structure": {"cell": {"a": 3.892, "c": 11.783}, "sites": [["V", "2g", 0, 0, 0.3274], ["Pd", "1a", 0, 0, 0], ["Pt", "1c", 0.5, 0.5, 0], ["Pt", "2e", 0, 0.5, 0.5], ["Pt", "2h", 0.5, 0.5, 0.337], ["Pt", "4i", 0, 0.5, 0.1735]], "relaxed_in": "r²SCAN", "starting_structure": "a calculated one from the Alexandria database"}, "values": {"sites": null}, "ground_state": {"method": "r²SCAN", "program": "dft", "energy_above_hull_meV_per_atom": 0, "magnetic_order": "antiferromagnetic"}, "notes_on_the_results": {"notes": ["The gradients are for atoms at rest. Vzz is the tensor's principal value of largest size, in 10²¹ V/m², and η its asymmetry. A site's number counts its element's sites in the structure's order. None is given as a value, since a gradient at Pt didn't settle.", "The gradient at Pt1 didn't settle, since its Vzz of about +0.83 changes by 0.56 on a coarser mesh of k-points.", "At Pt2, Vzz = −6.17 at right angles to c and η = 0.22.", "At Pt3, Vzz = −7.64 along c and η = 0.", "At Pt4, Vzz = −3.65 at right angles to c and η = 0.31.", "By Löwdin's projections, Pt2's d orbitals hold 8.95 electrons, and dxy + dx²−y² − (dxz + dyz)/2 − dz² is +0.07, with z along the axis of Vzz; Pt3's d orbitals hold 8.92 electrons, and dxy + dx²−y² − (dxz + dyz)/2 − dz² is +0.03, with z along the axis of Vzz; Pt4's d orbitals hold 8.93 electrons, and dxy + dx²−y² − (dxz + dyz)/2 − dz² is +0.03, with z along the axis of Vzz. These counts move charge from anions to cations, so they compare only between sites with like neighbours, and to about 0.03 electron. A positive imbalance makes Vzz more positive, but uneven p orbitals, which aren't counted, often outweigh it.", "Vzz at other sites: V −2.10, Pd −0.91.", "At another element's site that isn't called unsure, a coarser mesh of k-points may change the gradient by up to a quarter, or by 0.04 × 10²¹ V/m² where it is small."]}, "run_times": {"this_property": ["r²SCAN single point with electric field gradients, 2 runs (12 atoms, spin-polarised, 800 eV cutoff): 75 s (486 k-points) and 1.8 min (1,024 k-points) on 16 vCPUs (AMD EPYC).", "r²SCAN single point (12 atoms, 486 k-points, spin-polarised): 2.1 min on 16 vCPUs (Intel Xeon).", "Together these used 82 vCPU-minutes."]}}